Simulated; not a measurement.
{"reaction": "Mo(NtBu)2(NMe2)2 + H2 → Mo(NtBu)2H(NMe2) + HNMe2", "what": "Exchange of NMe2 in bis(tert-butylimido)bis(dimethylamido)molybdenum with H2, in the gas", "ligands": {"NtBu": "tert-butylimido", "NMe2": "dimethylamido"}, "about": "Each species is calculated as one uncharged molecule in vacuum, in its lowest form found, whatever its form in a real solid, liquid or vapour. Molecules are chosen to fill series, and some have never been made.", "series": ["Exchange of X in Mo(NtBu)2X2 with H2, in the gas", "Exchange of NMe2 in Mo(NtBu)2(NMe2)2 with a co-reactant, in the gas"], "method": {"program": "The DFT code, in Gaussian basis sets, with all electrons and scalar relativity (X2C).", "structures": "Shapes, conformers and spins were searched with the learned potential OrbMol-v2. The lowest few of each spin were then relaxed in PBE0-D3(BJ), which also gave the harmonic vibrations. That used x2c-TZVPPall on C and H, and the energies' basis on other atoms.", "energies": "Single points on those structures, each with a search for lower electronic states, in x2c-TZVPPall (quadruple zeta from K on) with added diffuse functions, and with no counterpoise correction. Open shells are unrestricted, and so is a singlet where that lowers it. Each species has the spin that is lowest in ωB97M-V, which is the main method. ωB97M(2) is a double hybrid.", "thermal_terms": "An ideal gas at 1 bar, of rigid rotors with PBE0-D3(BJ)'s unscaled harmonic vibrations. The entropy of modes under about 100 cm⁻¹ is damped by Grimme's formula. Only one conformer counts, so entropies and free energies of floppy molecules are rough. All the methods share these terms, and the spin–orbit shift.", "charges_and_bond_orders": "Intrinsic charges and spin populations come from the DFT code's own form of intrinsic atomic orbitals, and bond orders are Wiberg–Mayer indices in similar orbitals.", "spin_orbit_coupling": "Its shift is that of self-consistent two-component PBE0, in a triple-zeta basis with spin–orbit core potentials on heavy atoms. A light degenerate radical has its first-order lowering instead, and a free F, Cl or Br atom has its hydride's shift plus that lowering (an atom's from the DFT code's built-in PBE atom)."}, "check_against_measurements": "This reaction counts as unchecked, as the check had too few cases like it. On 30 measured exchange enthalpies (nearly all the mean, per ligand, of replacing all of a centre's halides, methyls or hydrides with HF or water), ωB97M-V is off by a mean of 5 kJ/mol (11%), and passes the marks that were set beforehand.", "check_of_the_search": "Of 139 random reactions that were searched again, with 2.5 times the effort and other random starts, 0 of 263 species and 2 of 32 saddles came out over 4 kJ/mol lower. The largest fall in a barrier was 41 kJ/mol (13%). The reaction enthalpies moved by a mean of 0.1 kJ/mol (0.04%). That leaves out 1 whose repeat hadn't ended.", "products_less_reactants": {"enthalpy_at_298_K_kJ_per_mol": {"ωB97M-V": 38.8, "PBE0-D3(BJ)": 46.8, "r²SCAN-D4": 56.4, "ωB97M(2)": 47.5}, "agreement": "The 4 values agree on its sign. They span 18 kJ/mol, or 45% of ωB97M-V's.", "its_parts_kJ_per_mol": {"ωB97M-V electronic energy": 24.6, "spin–orbit shift": 0.0, "PBE0-D3(BJ) zero-point energy": 22.2, "heating to 298 K": -7.9}, "PBE0-D3(BJ)_entropy_at_298_K_J_per_mol_K": 55, "ωB97M-V_Gibbs_energy_at_1_bar_kJ_per_mol": {"298 K": 22, "500 K": 10, "700 K": -2}, "D3(BJ)_dispersion's_part_of_PBE0's_value_kJ_per_mol": 19.2}, "barrier": {"path": "One step, in the reactant's spin, in which one molecule of the co-reactant binds to the centre, and passes a hydrogen to the leaving ligand's donor atom. No other mechanism was searched, and one may be faster.", "search": "It's the lowest found in 48 tries with the learned potential OrbMol-v2, refined in PBE0-D3(BJ). Only the potential's own saddle, which lies close by, was followed downhill to both sides.", "check_against_measurements": "This kind of step is unchecked, as the check had no such case. A check on 9 measured activation energies (of β-hydride elimination from alkyls of B, Al and Ga, and of the decay of SiH4, Si2H6 and GeH4) missed its marks, as only 5 gave a saddle in PBE0. With ωB97M-V added for such saddles, 9 of the same cases give one, and ωB97M-V is off by a mean of 10 kJ/mol (6.3%), and most on Si2H6, whose saddle lies under its products. Its changes between like molecules are 83% off, and too few are clear for a verdict.", "from_the_separate_reactants_to_the_saddle_without_tunnelling": {"enthalpy_at_298_K_kJ_per_mol": {"ωB97M-V": 123.2, "PBE0-D3(BJ)": 110.2, "r²SCAN-D4": 113.1, "ωB97M(2)": 119.3}, "agreement": "The 4 values agree on its sign. They span 13 kJ/mol, or 11% of ωB97M-V's.", "its_parts_kJ_per_mol": {"ωB97M-V electronic energy": 120.9, "spin–orbit shift": 0.0, "PBE0-D3(BJ) zero-point energy": 10.3, "heating to 298 K": -8.1}, "PBE0-D3(BJ)_entropy_at_298_K_J_per_mol_K": -127, "ωB97M-V_Gibbs_energy_at_1_bar_kJ_per_mol": {"298 K": 161, "500 K": 187, "700 K": 214}, "D3(BJ)_dispersion's_part_of_PBE0's_value_kJ_per_mol": -13.1}, "saddle_in_PBE0-D3(BJ)": {"imaginary_wavenumber_cm⁻¹": 1164, "breaking": [{"bond": "H–H", "length_Å": 0.988, "order": 0.5}, {"bond": "Mo–N", "length_Å": 2.152, "order": 0.5}], "forming": [{"bond": "N–H", "length_Å": 1.345, "order": 0.35}, {"bond": "Mo–H", "length_Å": 2.135, "order": 0.17}], "moving_hydrogen's_intrinsic_charge_e": 0.16, "centre's_intrinsic_charge_e": 1.36, "atoms_Å": "Mo 0.000 0.000 0.000; C 3.079 0.634 2.596; C 1.892 1.415 2.034; C 2.383 2.649 1.280; C 0.950 1.826 3.165; N 1.177 0.547 1.147; H 3.743 0.318 1.790; H 2.733 -0.256 3.122; H 3.648 1.255 3.291; H 1.539 3.208 0.878; H 2.949 3.306 1.944; H 3.028 2.356 0.450; H 0.591 0.944 3.697; H 0.086 2.357 2.762; H 1.465 2.479 3.873; C 0.031 3.224 -2.069; C -1.149 2.613 -1.313; C -1.550 3.510 -0.142; C -2.332 2.428 -2.262; N -0.753 1.336 -0.802; H 0.892 3.335 -1.410; H 0.318 2.583 -2.904; H -0.239 4.206 -2.464; H -2.368 3.058 0.419; H -0.708 3.651 0.536; H -1.874 4.488 -0.504; H -2.060 1.760 -3.080; H -2.642 3.387 -2.683; H -3.183 1.993 -1.735; C 0.428 -1.121 -2.791; N 1.194 -0.724 -1.637; C 2.438 -0.069 -1.951; H 1.038 -1.717 -3.482; H -0.418 -1.741 -2.475; H 0.021 -0.264 -3.344; H 3.012 -0.658 -2.678; H 3.035 0.041 -1.045; H 2.289 0.933 -2.377; C -1.340 -1.619 2.110; N -1.535 -0.725 0.995; C -2.903 -0.281 0.910; H -0.315 -1.984 2.143; H -2.006 -2.490 2.034; H -1.557 -1.117 3.064; H -3.048 0.357 0.042; H -3.202 0.281 1.809; H -3.586 -1.138 0.825; H 0.537 -2.066 0.056; H 1.040 -1.678 -0.702"}}, "rates": {"method": "Transition-state theory for this one path, with no tunnelling or recrossing, for a free precursor molecule in 100 Pa of the co-reactant. It's capped where the step or its reverse would outrun the collisions of hard spheres 5 Å across. It's the forward rate alone, in the high-pressure limit, so a small molecule at a reactor's pressure can be far slower, and a surface far faster. The rates aren't checked against measurements, and an error of 10 kJ/mol changes one 8-fold at 300 °C. The methods share their entropies, whose error can be tenfold too, and isn't in the spread.", "200 °C": {"log10_of_the_rate_per_s": {"ωB97M-V": -10.3, "PBE0-D3(BJ)": -8.8, "r²SCAN-D4": -9.1, "ωB97M(2)": -9.8}, "spread_across_methods_in_powers_of_ten": 1.4, "in_ωB97M-V": {"set_by": "the saddle", "ΔH_kJ_per_mol": 121, "log10_of_the_prefactor_of_exp(−ΔH/RT)_per_s": 3.1}}, "300 °C": {"log10_of_the_rate_per_s": {"ωB97M-V": -7.8, "PBE0-D3(BJ)": -6.7, "r²SCAN-D4": -6.9, "ωB97M(2)": -7.5}, "spread_across_methods_in_powers_of_ten": 1.2, "in_ωB97M-V": {"set_by": "the saddle", "ΔH_kJ_per_mol": 120, "log10_of_the_prefactor_of_exp(−ΔH/RT)_per_s": 3.1}}, "400 °C": {"log10_of_the_rate_per_s": {"ωB97M-V": -6.1, "PBE0-D3(BJ)": -5.1, "r²SCAN-D4": -5.4, "ωB97M(2)": -5.8}, "spread_across_methods_in_powers_of_ten": 1.0, "in_ωB97M-V": {"set_by": "the saddle", "ΔH_kJ_per_mol": 119, "log10_of_the_prefactor_of_exp(−ΔH/RT)_per_s": 3.1}}}, "species": [{"species": "Mo(NtBu)2(NMe2)2", "name": "bis(tert-butylimido)bis(dimethylamido)molybdenum", "formula": "C12H30MoN4", "spin": "singlet", "starts_relaxed": {"by the learned potential": 48, "by DFT, until clearly higher": 2}, "in_PBE0-D3(BJ)": {"bonds_to_the_centre": [{"ligand": "NtBu", "count": 2, "distances_Å": {"Mo–N": 1.74}, "bond_order": 1.79, "relaxed_force_constant_N_per_m": 644, "ligand's_intrinsic_charge_e": -0.41}, {"ligand": "NMe2", "count": 2, "distances_Å": {"Mo–N": 1.96}, "bond_order": 0.86, "relaxed_force_constant_N_per_m": 337, "ligand's_intrinsic_charge_e": -0.29}], "angles_degrees": {"N–Mo–N": [107, 113, 115]}, "centre's_charge_e": {"intrinsic": 1.4, "Bader": 2.31}, "dipole_moment_D": 0.23, "highest_filled_level_eV": -5.5, "orbital_gap_eV": 5.1, "zero_point_energy_kJ_per_mol": 1093.5, "entropy_at_298_K_J_per_mol_K": 685, "strongest_harmonic_infrared_bands_[cm⁻¹,km/mol]": [[1004, 252], [1273, 448], [2972, 558], [3009, 179], [3136, 180]], "atoms_Å": "Mo 0.000 0.000 0.000; C 0.527 2.240 3.073; C 1.573 1.736 2.079; C 2.737 1.087 2.828; C 2.086 2.891 1.222; N 0.970 0.745 1.237; H 0.146 1.413 3.674; H -0.312 2.692 2.543; H 0.962 2.986 3.743; H 3.481 0.713 2.123; H 3.219 1.808 3.491; H 2.381 0.248 3.429; H 1.261 3.358 0.683; H 2.809 2.527 0.490; H 2.569 3.648 1.844; C -0.408 3.009 -2.354; C -1.477 2.312 -1.512; C -1.924 3.222 -0.370; C -2.676 1.948 -2.387; N -0.927 1.102 -0.976; H 0.456 3.258 -1.737; H -0.074 2.354 -3.160; H -0.803 3.928 -2.793; H -2.662 2.714 0.252; H -1.072 3.486 0.259; H -2.367 4.141 -0.759; H -2.369 1.283 -3.195; H -3.120 2.845 -2.825; H -3.438 1.440 -1.794; C 0.950 -1.197 -2.595; N 1.220 -0.955 -1.200; C 2.496 -1.487 -0.791; H 0.898 -2.273 -2.811; H 0.004 -0.746 -2.888; H 1.744 -0.775 -3.228; H 2.531 -2.579 -0.912; H 2.694 -1.256 0.254; H 3.311 -1.065 -1.398; C -1.012 -1.836 2.160; N -1.269 -1.196 0.895; C -2.569 -1.529 0.369; H -0.045 -1.533 2.557; H -1.013 -2.931 2.062; H -1.785 -1.574 2.898; H -2.755 -1.002 -0.565; H -3.363 -1.260 1.081; H -2.658 -2.608 0.176"}}, {"species": "H2", "name": "hydrogen", "formula": "H2", "smiles": "[H][H]", "spin": "singlet"}, {"species": "Mo(NtBu)2H(NMe2)", "name": "bis(tert-butylimido)(dimethylamido)hydridomolybdenum", "formula": "C10H25MoN3", "spin": "singlet", "starts_relaxed": {"by the learned potential": 48, "by DFT, until clearly higher": 2}, "in_PBE0-D3(BJ)": {"bonds_to_the_centre": [{"ligand": "NtBu", "count": 2, "distances_Å": {"Mo–N": 1.734}, "bond_order": 1.84, "relaxed_force_constant_N_per_m": 663, "ligand's_intrinsic_charge_e": -0.38}, {"ligand": "H", "count": 1, "distances_Å": {"Mo–H": 1.716}, "bond_order": 0.78, "relaxed_force_constant_N_per_m": 200, "ligand's_intrinsic_charge_e": -0.25}, {"ligand": "NMe2", "count": 1, "distances_Å": {"Mo–N": 1.945}, "bond_order": 0.94, "relaxed_force_constant_N_per_m": 347, "ligand's_intrinsic_charge_e": -0.23}], "angles_degrees": {"H–Mo–N": [102, 110], "N–Mo–N": [113, 115]}, "centre's_charge_e": {"intrinsic": 1.23, "Bader": 2.12}, "dipole_moment_D": 2.14, "highest_filled_level_eV": -6.56, "orbital_gap_eV": 5.51, "zero_point_energy_kJ_per_mol": 899.0, "entropy_at_298_K_J_per_mol_K": 599, "strongest_harmonic_infrared_bands_[cm⁻¹,km/mol]": [[1273, 400], [1888, 148], [2994, 199], [3044, 149], [3135, 180]], "atoms_Å": "Mo 0.000 0.000 0.000; C 3.783 1.027 -1.111; C 2.868 -0.191 -1.239; C 2.676 -0.550 -2.711; C 3.463 -1.374 -0.480; N 1.591 0.140 -0.674; H 3.917 1.292 -0.060; H 4.764 0.818 -1.543; H 3.349 1.882 -1.629; H 2.017 -1.415 -2.807; H 2.223 0.284 -3.248; H 3.636 -0.786 -3.175; H 3.568 -1.133 0.579; H 2.816 -2.247 -0.570; H 4.447 -1.628 -0.879; C 0.217 -3.637 1.171; C -0.670 -3.053 0.072; C -0.194 -3.525 -1.299; C -2.123 -3.469 0.295; N -0.599 -1.621 0.144; H 1.253 -3.329 1.027; H 0.171 -4.728 1.156; H -0.112 -3.288 2.151; H -0.265 -4.612 -1.379; H 0.843 -3.231 -1.463; H -0.804 -3.077 -2.085; H -2.222 -4.555 0.247; H -2.764 -3.026 -0.469; H -2.470 -3.130 1.272; H -0.977 0.629 -1.263; C -1.157 0.695 2.677; N -0.241 1.053 1.617; C 0.632 2.141 2.000; H -1.805 1.545 2.926; H -0.615 0.413 3.589; H -1.788 -0.139 2.374; H 0.045 3.041 2.225; H 1.208 1.887 2.899; H 1.327 2.378 1.196"}}, {"species": "HNMe2", "name": "dimethylamine", "formula": "C2H7N", "smiles": "CNC", "spin": "singlet"}], "run_times": ["search over shapes, conformers and spins, with the learned potential OrbMol-v2, 4 runs (2 to 47 atoms): 10 to 820 s each on 4 vCPUs (AMD EPYC).", "PBE0-D3(BJ) relaxations and vibrations, in the DFT code, 2 runs (39 to 47 atoms): 554 to 870 s each on 16 vCPUs (AMD EPYC).", "single points in four functionals, with PBE0's charges and bond orders, in the DFT code, 2 runs (39 to 47 atoms): 231 to 296 s each on 16 vCPUs (AMD EPYC).", "PBE0-D3(BJ) relaxations and vibrations, in the DFT code, 2 runs (2 to 10 atoms): 3 to 17 s each on 4 vCPUs (AMD EPYC).", "single points in four functionals, with PBE0's charges and bond orders, in the DFT code, 2 runs (2 to 10 atoms): 10 to 28 s each on 4 vCPUs (AMD EPYC).", "PBE0 single points without and with spin–orbit coupling, in the DFT code, 3 runs (39 to 49 atoms): 31 to 65 s each on 16 vCPUs (AMD EPYC).", "PBE0 single points without and with spin–orbit coupling, in the DFT code, 2 runs (2 to 10 atoms): 3 to 4 s each on 4 vCPUs (AMD EPYC).", "search for the saddle point, with the learned potential OrbMol-v2 (49 atoms): 2,996 s on 4 vCPUs (AMD EPYC).", "PBE0-D3(BJ) saddle search and vibrations, in the DFT code (49 atoms): 441 s on 32 vCPUs (AMD EPYC).", "single points in four functionals, with PBE0's charges and bond orders, in the DFT code (49 atoms): 373 s on 32 vCPUs (AMD EPYC)."]}